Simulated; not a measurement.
{"formula": "Y3Al5O12", "space_group": "Ia-3d", "property": "point defect", "of": {"defect": "Si on Al's site", "site": ["Al", "24d", 0.375, 0, 0.25]}, "method": {"name": "DD-RSH-CAM supercell at one k-point, with the atoms relaxed from where r²SCAN left them after a search in PBEsol, and corrected for its size, with r²SCAN's changes of energy in a larger supercell of 160 atoms", "program": "VASP 6.6.1, with our DFT code for the band gap and the permittivities, and pydefect 0.10.1 for the correction", "known_error": "Seventeen donors' levels were 0.19 eV from measured ones on average, but the six deeper than 0.1 eV were 0.4 off and the worst 1.7; those tests had no larger supercell and no relaxation in the hybrid."}, "notes": ["Only the nearest neighbours are listed, so longer bonds may be left out. An element's sites are numbered in the order in which the structure lists them.", "The remaining notes are on the crystal's structure and ground state.", "The gap in r²SCAN is typically 20 to 30% too narrow, by our tests."], "caution": "Some of these results are doubtful; see the notes after them.", "values": {"host_band_gap_eV": 8.15, "stable_charges": [1, 0, -1], "further_charges_may_be_stable": true, "transition_levels": [{"charges": "+1/0", "above_valence_band_eV": 7.35, "below_conduction_band_eV": 0.8}, {"charges": "0/-1", "above_valence_band_eV": 8.14, "below_conduction_band_eV": 0.01}], "capture_of_a_carrier": {"charge_before": 0, "captures": "hole", "zero_phonon_line_eV": 7.35, "relaxation_energy_eV": 1.08, "mean_phonon_energy_meV": 64, "huang_rhys_factor": 16.9, "classical_barrier_to_nonradiative_capture_eV": 9.12, "emission_peak_if_radiative_eV": 6.27, "emission_width_at_300_K_eV": 0.67}}, "structure": {"cell": {"a": 12.01}, "sites": [["Y", "24c", 0.125, 0, 0.25], ["Al", "16a", 0, 0, 0], ["Al", "24d", 0.375, 0, 0.25], ["O", "96h", 0.0307, 0.0504, 0.6489]], "relaxed_in": "r²SCAN", "starting_structure": "a measured one from the Crystallography Open Database"}, "ground_state": {"method": "r²SCAN", "program": "our DFT code", "energy_above_hull_meV_per_atom": 0, "magnetic_order": "none"}, "notes_on_the_results": {"notes": ["Charges from +1 to −1 were calculated, in a supercell of 80 atoms whose images lie 10.4 Å apart. There, at one mean-value k-point, away from Γ, VASP relaxed 18 defect structures with PBEsol, and then, with r²SCAN, the best at each charge that the defect held. A relaxation stops, often at its first step in the second functional, once it is predicted to gain under 4 meV more in the first or 8 meV in the second, and that gain is counted. One that runs out of steps may have up to 50 meV left. The size correction (after Kumagai and Oba) uses a static permittivity of 11.1. Each of two sites of Al had its own search through the charges. The numbers here are for the site Al2, on which the defect costs least in r²SCAN, to within 0.05 eV, at a charge of 0.", "VASP then relaxed the perfect cell and three of the defect's structures in DD-RSH-CAM, on the same lattice. The perfect cell's atoms moved by up to 0.02 Å, which gained 0.06 eV, and the defect's structures were given the same moves beforehand. The valence-band top is the perfect cell's highest level, moved by r²SCAN's step from its k-point to the true top. The gap of 8.15 eV is DD-RSH-CAM's by our DFT code on r²SCAN's structure, plus the 0.04 eV by which relaxing widened it at the cell's k-point. DD-RSH-CAM's share of exact exchange falls from 100% at short range to 29% at long range, which is the inverse of the crystal's electronic permittivity, and is half way between at 0.3 Å.", "With r²SCAN, VASP also relaxed the states that are stable or nearly so in a larger supercell, of 160 atoms whose images lie 12.0 Å apart, and corrected them likewise. That changed their energies by −0.01 eV at +1 and −0.01 eV at 0. DD-RSH-CAM wasn't run in that cell, and its energies at those charges are given the same changes.", "As the Fermi level rises through the gap, the defect's charge goes from +1 to 0, then −1. (+1/0) lies 7.35 eV above the valence-band top and 0.80 eV below the conduction-band bottom. (0/−1) lies 8.14 eV above the valence-band top and 0.01 eV below the conduction-band bottom.", "Counting from the valence-band top, the study from r²SCAN's energies, in HSE06's gap of 6.3 eV, has (+1/0) at 5.60 eV. That puts (+1/0) 0.65 eV below HSE06's conduction-band bottom. That study's energy at a charge of 0 isn't plain r²SCAN's, whose self-interaction tends to spread a carrier. The trapped electron's energy is taken from its orbital, as calculated in the same structure without that carrier. Not all of that study's levels are settled.", "At a charge of +1, it has 4 O at 1.63 Å, where Al had 4 O at 1.76 Å. At a charge of 0, with one unpaired electron and 92% of the atoms' spin on three Y, it has 4 O at 1.63 Å, where Al had 4 O at 1.76 Å. At a charge of −1, it has 3 O at 1.66 to 1.68 Å, where Al had 4 O at 1.76 Å (of which 1 O is now 3.02 Å away), and lies 1.0 Å off the site.", "The defect's own relaxation in DD-RSH-CAM gained 0.02 eV at +1, 0.03 eV at 0 and 0.04 eV at −1. With self-interaction taken out, the study in r²SCAN traps an electron 0.65 eV from the conduction-band bottom, at a charge of 0. Methods can differ by half an eV or more on such a carrier, even on one structure.", "At a charge of 0 the defect can capture a hole from the valence-band top, which frees 7.35 eV. The atoms then move, by 2.3 amu^½ Å in mass-weighted distance, and give 1.08 eV to phonons, so the emission peaks at 6.27 eV. Of that relaxation, 0.34 eV is the correction for the cell's size, mostly for the ions' polarisation beyond it. The motion and its forces are only those within the cell. By the forces that set off that motion, the phonons' mean energy is 64 meV, and so the Huang–Rhys factor is 17. That makes the band 0.62 eV wide at half its height in the cold, and 0.67 eV at 300 K. The two states' parabolas cross 9.1 eV up, which is the classical barrier to capture without light. Any error in DD-RSH-CAM's gap passes into these energies. Stiff modes rule the phonons' mean energy, so the Huang–Rhys factor is a lower bound. This hybrid's light wasn't checked against measurement.", "The levels on the other site are only for information, and are from r²SCAN's energies in the first supercell, counted from HSE06's valence-band top. On Al1 it costs 0.98 eV more in mid-gap, and has (+1/0) at 5.64 eV.", "No starting structure put a second electron into the first one's distortion, so a state with two may lie lower than any here, which would deepen its level or add one.", "The level (0/−1) lies so near the conduction-band bottom that the charge −1 may not be stable. In the study in r²SCAN, the last electron at a charge of −1 is bound hardly more deeply, if at all, than one that traps itself in the perfect crystal, which gains perhaps 0.25 eV with its self-interaction avoided. So it may belong or pass to the host, and that charge may not be stable. In our tests on nine oxides of Zn, Cd or main-group metals, DD-RSH-CAM's gap was always wider than the measured one, by 0.7 eV on average. So this gap may be too wide, and levels may lie nearer one edge or both than is given."]}, "run_times": {"this_property": ["Our DFT code, r²SCAN DFPT permittivity and Born charges with their ground state (80 atoms, 3×3×3 k-mesh, further k-points of its own for the field's response): 52 s on 16 vCPUs (Intel Xeon).", "Our DFT code, RPA@r²SCAN dielectric matrix at one q-point with its ground state (80 atoms, 1 k-point, 3,614 empty bands, 100 eV screening cutoff): 3.1 min on 16 vCPUs (AMD EPYC).", "Our DFT code, DD-RSH-CAM single point (80 atoms, 2×2×2 k-mesh): 2.1 min on 16 vCPUs (AMD EPYC).", "Our DFT code, DD-RSH-CAM's screened stand-in single point with band energies (80 atoms, 2×2×2 k-mesh, bands at 1 k-point): 2.2 min on 32 vCPUs (AMD EPYC).", "Our DFT code, r²SCAN single point (80 atoms, 3×3×3 k-mesh): 9 s on 16 vCPUs (AMD EPYC).", "Our DFT code, HSE06 single point with band energies (80 atoms, 2×2×2 k-mesh, bands at 1 k-point): 2.5 min on 32 vCPUs (AMD EPYC).", "Our DFT code, r²SCAN single point with band energies (80 atoms, 3×3×3 k-mesh, bands at 4 k-points): 14 s on 16 vCPUs (AMD EPYC).", "Our DFT code, r²SCAN DFPT Γ-point phonons, permittivity and Born charges with their ground state (80 atoms, 3×3×3 k-mesh, further k-points of its own for the field's response): 4.8 min on 16 vCPUs (AMD EPYC).", "pydefect, finite-size charge corrections, 32 runs: 2 to 4 s each on 4 vCPUs, summing to 72 s.", "Its runs, timed or not, include those on the perfect crystal, and the semilocal search for the defect's structures."]}}